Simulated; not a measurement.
{"formula": "LiCdNp2O8", "space_group": "Cmm2", "property": "orbital make-up of the electronic states", "method": {"name": "r²SCAN+U (U = 1 eV on Np), with Löwdin's projections of the states", "program": "dft", "known_error": "We haven't tested it with a U on an f shell, and without a U another choice of orbitals often changes a share by 10 to 60% of itself, and typically moves a centre by 0.1 eV, or by 0.3 for an early metal's d and 0.7 for a metal's p."}, "notes": ["The DFT code projects the states on free atoms' orbitals, made orthogonal by Löwdin's method, and our own script averages over energy, so counts and shares are approximate.", "A shell's centre is the mean energy of the middle 80% of its filled states, over all its element's atoms, and its marks are the means around their 10% and 90% points. Its count includes its share of the bonds, so a formally empty shell has one too.", "What a shell has below the lowest energy that is counted, as in the 2s bands of N, O and F, is left out, so its count can be short.", "In our tests against measurement (in arXiv:1505.05245 and arXiv:2007.11150), r²SCAN put the d states of Zn and Cd 1.6 to 3.2 eV too high.", "Energies are from the valence-band top, and states are counted down to −12 eV, or −17 for Cd 4d. A shell may have gaps between its marks, so its centre is a mean and needn't be a level. Weight in a distant band can pull a mark far out, and the centre too.", "The U lowers the filled states of the shell that it acts on and raises the empty ones, so these figures depend on its size.", "In reality the 5f states of Np are much changed by spin–orbit coupling and by correlation, which are left out, so their figures are only a rough guide.", "The shares of the highest filled and the lowest empty state are means over any states that are degenerate with them. Those within 0.3 eV can differ, since a flatter band nearby can outweigh that state.", "The rest of the states lies in shells that aren't named, such as most elements' outer s, or in no orbital, as between the atoms. Most metals' empty p shells aren't projected on, so their neighbours' counts and shares take in part of that weight.", "The d shell of Np is wide enough to take in part of the neighbours' states, so its weight in the filled states can be too high.", "The remaining notes are on the crystal's structure and ground state.", "The ground state's moments on neptunium are the spins alone, without the orbital moments that spin–orbit coupling brings. The real moments on neptunium, and their order, may be quite different, or they may vanish.", "With spin–orbit coupling a gap in r²SCAN+U is usually too narrow, so it needn't be nearer the real one than the gap without.", "r²SCAN+U can choose the wrong magnetic order, or give one to a crystal that really has none.", "With a U, an order of the f orbitals can distort a crystal far more than it really does."], "caution": "The crystal's structure or ground state is in some doubt; see the notes after the results.", "structure": {"cell": {"a": 6.654, "b": 6.89, "c": 6.964}, "sites": [["Li", "2a", 0, 0, 0], ["Cd", "2a", 0, 0, 0.4963], ["Np", "2b", 0, 0.5, 0.2438], ["Np", "2b", 0, 0.5, 0.7532], ["O", "4d", 0.2193, 0, 0.2405], ["O", "4d", 0.2207, 0, 0.7547], ["O", "4e", 0, 0.3164, 0.9898], ["O", "4e", 0, 0.3173, 0.5058]], "relaxed_in": "r²SCAN+U (U = 1 eV on Np)", "starting_structure": "a calculated one from the Alexandria database"}, "values": {"filled_shells": {"Cd 4d": {"electrons_per_atom": 9.9, "centre_eV": -6.58, "lower_mark_eV": -6.8, "upper_mark_eV": -4.7}, "Np 6d": {"electrons_per_atom": 1.6, "centre_eV": -3.52, "lower_mark_eV": -4.9, "upper_mark_eV": -1.9}, "Np 5f": {"electrons_per_atom": 3.5, "centre_eV": -1.91, "lower_mark_eV": -3.5, "upper_mark_eV": -0.3}, "O 2p": {"electrons_per_atom": 4.5, "centre_eV": -2.45, "lower_mark_eV": -4.3, "upper_mark_eV": -0.7}}, "shares_within_0.3_eV_of_the_valence_band_top_percent": {"O 2p": 56, "Np 5f": 37, "the rest": 5}, "shares_within_0.3_eV_of_the_conduction_band_bottom_percent": {"Np 5f": 96, "O 2p": 4}, "shares_of_the_highest_filled_state_percent": {"O 2p": 51, "Np 5f": 44, "the rest": 5}, "shares_of_the_lowest_empty_state_percent": {"Np 5f": 97, "O 2p": 2, "the rest": 1}}, "ground_state": {"method": "r²SCAN+U", "program": "dft", "energy_above_hull_meV_per_atom": 52, "magnetic_order": "antiferromagnetic", "kind_of_order_is_decided_in_this_method": false}, "notes_on_the_results": {"notes": ["The remaining notes are on the crystal's structure and ground state.", "The crystal's relaxation began in space group C2/m with 12 atoms in the primitive cell, and didn't keep that symmetry.", "The magnetic order is undecided, since the lowest states are too close to rank with confidence.", "The electrons with a U may settle in several states, and this is the lowest that a search found in this cell."]}, "run_times": {"this_property": ["r²SCAN+U single point with density of states (24 atoms, 72 k-points, 576-point k-mesh for the density of states, spin-polarised): 17 min on 16 vCPUs (Intel Xeon)."]}}